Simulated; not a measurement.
{"step": "Al(N(CH3)2)Cl2* → Al(N(CH3)2)Cl* + Cl*", "face": "η₂-CuAl(001)", "about": "Part of a network of reactions for the thermal atomic layer deposition of CuAl on itself. The slab was cut from the crystal at rev-vdW-DF2's lattice (a = 12.064, b = 4.085, c = 6.914 Å), and is 11.3 Å thick, with its lowest 70% of atoms held and Al and Cu outermost. That cell is monoclinic, with β = 124.9°. In rev-vdW-DF2 it had the lowest surface energy of 43 endings of 6 low-index faces that aren't polar, each in its smallest cell, at chemical potentials midway between those of the film's equilibria with its two neighbouring solids. In rev-vdW-DF2's tests of this slab with Cl, CO and an adatom, a finer k-mesh than the energies' moved an energy of adsorption by up to 0.02 eV (1.6%), a wider cell (where the site was the same) by 0.01 eV (1.1%), and more held layers by 0.05 eV (3.6%), where the percentages are of those energies' mean size. The film is taken to be this form of the crystal, though it may grow in another, or be amorphous.", "method": "Plane-wave PAW DFT in our DFT code. rev-vdW-DF2 made the structures and vibrations, from starts that learned potentials proposed, and r²SCAN+rVV10, optB88-vdW and RPBE are single points on those structures. optB88-vdW is close kin to rev-vdW-DF2, so their agreement shows little, and RPBE has no dispersion, so it binds large fragments too weakly. A star marks what is adsorbed. Each fragment is alone in its cell on a clean face, where a film that grows is crowded and rough. Energies are electronic, with no zero-point energy unless they say so. The slab is Al60Cu55, with its lowest 80 atoms held, in a cell of 1.23 nm² by 27.5 Å, with a dipole correction. Its k-mesh is 2×2 shifted for structures and 3×3 shifted for energies, which are extrapolated from a Gaussian smearing of 0.2 eV. Each energy had a search for lower electronic states. rev-vdW-DF2's also tested for a magnet, and the other methods have spin only where it found one. Wavenumbers are with the slab held still, so by the reduced mass the stretch of a bond to one of its atoms is too low, by up to about half where that atom is much the lighter. Reactants and products are each at their lowest found, and apart, from runs that aren't among those timed here. Free molecules and solids were relaxed in rev-vdW-DF2 too, in cells and meshes of their own, and each method has one cutoff for them and the slab. Atoms count as bonded within 1.22 times the sum of their covalent radii plus 0.1 Å, and hollows of different stacking aren't told apart.", "search": "The learned potential PET-MAD began 18 scans and 40 guesses with the bonds half made, and refined the lowest, which it also tried at 24 other places. Another learned potential climbed from 32 copies of the lowest tops. DFT tried 5 of the lowest paths, and a lower one may exist. Moves between sites and conformers are taken to be faster than the step. One calculator jumped between all these structures, which is the likely cause of any warning on its trajectory's energy.", "known_errors": ["Against 15 barriers of small molecules on Ru, Rh, Ir and NiAl, derived from measurements (three are those of functionals that match molecular beams, one of them RPBE), the mean absolute error was 0.41 eV (46% of the mean size) in rev-vdW-DF2, 0.50 (55%) in r²SCAN+rVV10, 0.35 (39%) in optB88-vdW and 0.16 (18%) in RPBE. On average rev-vdW-DF2 put the 7 from the gas 0.56 eV (77%) too low, the 5 splittings on the surface 0.29 eV (31%) too low and the 3 recombinations 0.28 eV (22%) too high. In rev-vdW-DF2, 29 differences between them of over 0.2 eV (0.87 on average) were 58% off, and 86% had the right sign. So rev-vdW-DF2 missed our pass mark (0.2 eV and 25%, with differences under 50% off and 85% right in sign). RPBE met it. Trends between faces are barely tested. No measured case had a halogen, a precursor or a large ligand, or was on Mo or a silicide.", "In all 26 whole reactions that were checked against tabulated enthalpies (of metal halides, carbonyls and RuO₄), all four methods put the way from the gaseous precursor to the film too far uphill, by a mean 1.6 to 1.9 eV a molecule (47% to 57% of the mean size). Their spread doesn't show this error, and how it's shared among the steps is unknown.", "A random 162 steps were searched again on PET-MAD alone, about three times as hard and from another seed. In rev-vdW-DF2 its top was over 0.1 eV lower (about 14% of a typical barrier) in 24, and that much higher in 11. Only 10 of the lower ones were converged saddles that lead to the products, and those were at most 0.5 eV lower.", "As a test of the program alone, VASP made r²SCAN+rVV10 single points on the same structures for 1099 steps of smaller fragments without spin. Its barriers differed from our DFT code's by a mean 0.004 eV (0.6% of their mean size), and by at most 0.03."], "outcome": "The top is a saddle that was converged on DFT's forces, with a negative curvature along its mode. DFT relaxations from its two sides gave the structures before and after it. Those could stop at 0.05 eV/Å, so either may be a shelf and no true minimum.", "top_above_the_reactants_eV": {"rev-vdW-DF2": 0.41, "r²SCAN+rVV10": 0.61, "optB88-vdW": 0.34, "RPBE": 0.47, "range": "0.27 eV, 59% of their mean size (0.27 eV without RPBE)"}, "top_above_the_free_molecule_eV": {"rev-vdW-DF2": -2.24, "r²SCAN+rVV10": -2.27, "optB88-vdW": -2.4, "RPBE": -1.02, "range": "1.38 eV, 70% of their mean size (0.16 eV without RPBE)", "signs": "agree"}, "reaction_energy_eV": {"rev-vdW-DF2": 0.03, "r²SCAN+rVV10": 0.18, "optB88-vdW": -0.01, "RPBE": 0.0, "range": "0.19 eV, of values near zero (0.19 eV without RPBE)", "signs": "too near zero to tell"}, "rates": {"about": "By transition-state theory, at kT/h over the highest in free energy of the top and the two sides, with no tunnelling, diffusion or count of equivalent paths. Where two fragments meet, a constant is per site, and is to be multiplied by both coverages. The adsorbate's atoms vibrate harmonically on a rigid slab, with imaginary modes and those under 50 cm⁻¹ raised to that, which understates the entropy of what is loosely bound.", "°C": [200, 300, 400], "forward": {"rev-vdW-DF2_zero_point_change_to_the_top_eV": -0.02, "rev-vdW-DF2_prefactor_over_the_top_at_300_°C_per_s": "5.5e+12", "log10_rate_constant_per_s": {"rev-vdW-DF2": [8.5, 9.2, 9.8], "r²SCAN+rVV10": [6.4, 7.5, 8.3], "optB88-vdW": [9.3, 9.9, 10.4], "RPBE": [7.8, 8.7, 9.3], "range": [2.9, 2.4, 2.1], "range_without_RPBE": [2.9, 2.4, 2.1]}}, "backward": {"rev-vdW-DF2_zero_point_change_to_the_top_eV": 0.0, "rev-vdW-DF2_prefactor_over_the_top_at_300_°C_per_s": "1.5e+12", "log10_rate_constant_per_s": {"rev-vdW-DF2": [8.2, 8.9, 9.4], "r²SCAN+rVV10": [7.6, 8.4, 9.0], "optB88-vdW": [8.5, 9.1, 9.6], "RPBE": [7.2, 8.0, 8.7], "range": [1.3, 1.1, 0.9], "range_without_RPBE": [0.9, 0.7, 0.6]}}, "from_the_gas": {"about": "Of an ideal gas that is trapped at every collision, and then either leaves or takes this step, on 15 sites a nm².", "collisions_per_site_and_s_at_10_Pa": [6800.0, 6200.0, 5700.0], "log10_chance_per_collision": {"rev-vdW-DF2": [0.0, 0.0, 0.0], "r²SCAN+rVV10": [0.0, 0.0, 0.0], "optB88-vdW": [0.0, 0.0, 0.0], "RPBE": [0.0, 0.0, 0.0], "range": [0.0, 0.0, 0.0], "range_without_RPBE": [0.0, 0.0, 0.0]}}}, "in_rev-vdW-DF2": {"apart": {"Al(N(CH3)2)Cl2*": "Al to 2 Al and 1 Cu; N to 1 Al; Cl to 1 Al", "Al(N(CH3)2)Cl*": "Al to 3 Al and 1 Cu; N to 1 Al", "Cl*": "Cl to 1 Al"}, "along_the_path": {"before": {"eV_against_the_top_on_the_structures_mesh": -0.4, "parting_Al1–Cl11_Å": 2.34, "bonded": "Al to 1 Al; N to 1 Al; Cl to 1 Al"}, "top": {"eV_against_the_top_on_the_structures_mesh": 0.0, "parting_Al1–Cl11_Å": 3.45, "bonded": "Al to 2 Al; N to 1 Al; Cl to 1 Al"}, "after": {"eV_against_the_top_on_the_structures_mesh": -0.32, "parting_Al1–Cl11_Å": 4.9, "bonded": "Al to 3 Al and 1 Cu; N to 1 Al; Cl to 1 Al"}}, "at_the_top": {"bonds_to_the_slab_Å": {"Al1–Al(s)": [2.48, 3.14], "N6–Al(s)": [2.01], "Cl11–Al(s)": [2.21]}, "own_bonds_Å": {"Al1–N6": 1.96, "C2–N6": 1.5, "N6–C7": 1.49, "Al1–Cl12": 2.14}, "bader_charge_e": -1.46, "bader_charges_e": {"Al1": 1.08, "C2": 0.26, "N6": -1.51, "C7": 0.28, "Cl11": -0.84, "Cl12": -0.81}, "work_function_eV": {"clean": 4.09, "with_it": 4.51}, "largest_move_of_a_slab_atom_Å": 0.45, "wavenumbers_cm-1": "58i 53 71 73 76 110 125 179 190 216 251 256 266 271 354 466 501 538 867 995 1073 1076 1140 1196 1383 1411 1413 1430 1432 1451 2903 2917 2969 2976 2995 3020", "structure_Å": "Al1 0.00 0.00 2.14; C2 1.14 2.47 2.95; H3 1.12 3.57 2.96; H4 2.10 2.13 2.53; H5 1.04 2.10 3.98; N6 0.00 1.96 2.12; C7 -1.25 2.52 2.70; H8 -1.34 2.22 3.76; H9 -1.23 3.62 2.64; H10 -2.13 2.15 2.16; Cl11 3.44 -0.23 2.32; Cl12 -0.69 -0.59 4.08; Al(s) 0.27 2.43 0.18; Al(s) 0.54 -1.28 0.09; Al(s) 3.75 0.33 0.20"}}, "notes": ["No barrier was sought between the gas and its adsorbed state."], "run_times": ["a search for a fragment's poses with the learned potential PET-MAD (127 atoms): 901 s on 16 vCPUs (AMD EPYC).", "a search for a step's saddles with the learned potential PET-MAD (127 atoms): 1,588 s on 16 vCPUs (AMD EPYC).", "rev-vdW-DF2 search for a saddle and its ends in our DFT code, with the learned potential PET-MAD choosing the steps, 2 runs (127 atoms): 642 to 981 s each on 16 vCPUs (AMD EPYC).", "rev-vdW-DF2 relaxation of a slab in our DFT code (115 atoms): 109 s on 16 vCPUs (Intel Xeon).", "rev-vdW-DF2 single point on a slab in our DFT code, with a search for lower electronic states, 3 runs (115 to 127 atoms): 61 to 696 s each on 16 vCPUs (Intel Xeon).", "r²SCAN+rVV10 single point on a slab in our DFT code, with a search for lower electronic states, 2 runs (115 to 127 atoms): 171 to 317 s each on 16 vCPUs (AMD EPYC).", "optB88-vdW single point on a slab in our DFT code, with a search for lower electronic states, 2 runs (115 to 127 atoms): 193 to 266 s each on 16 vCPUs (Intel Xeon).", "RPBE single point on a slab in our DFT code, with a search for lower electronic states, 2 runs (115 to 127 atoms): 43 to 116 s each on 16 vCPUs (AMD EPYC).", "searches for saddles and their ends with a learned potential, and not DFT (127 atoms): 27 s on one shared H100.", "rev-vdW-DF2 force constants of an adsorbate by finite differences in our DFT code, 2 runs (127 atoms): 633 to 880 s each on 16 vCPUs (AMD EPYC)."]}